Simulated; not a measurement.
{"property": "core-level binding energies and their shifts (XPS)", "surface": "amorphous SiO₂ with 4.1 OH per nm²", "species": "What this step leaves on the surface.", "step": "Later ligand exchange, on amorphous SiO₂ with 4.1 OH per nm²: first SiPh(OMe)₃ binds at O–H and loses OMe as MeOH; and in this step the grafted group loses OMe as MeOH to another O–H", "equation": "O–H* + O–SiPh(OMe)₂* → (O)₂SiPh(OMe)* + MeOH", "notation": "A star marks what is bound to the surface. The atoms before a grafted atom count the surface's hydrogens that its ligands have taken, and it may be bonded to more. Ph is phenyl and OMe is methoxo.", "molecules": ["SiPh(OMe)₃, trimethoxy(phenyl)silane", "MeOH, methanol"], "series": ["Core levels after a step on amorphous SiO₂ with 4.1 OH per nm²: first a precursor of Si binds at O–H and loses OMe as MeOH; and in this step the grafted group loses OMe as MeOH to another O–H, changing the rest of the precursor", "Core levels after a step on amorphous SiO₂ with 4.1 OH per nm²: SiPh(OMe)₃ loses one OMe after another, the first as it arrives from the gas, changing the number of ligands already lost"], "slab": "The slab was cut from a glass that the learned potential PET-MAD-S 1.6 quenched from the melt, and that r²SCAN+rVV10 relaxed to zero stress. Its lower part is held, and the cut bonds there are capped with H or OH. That potential chose which silanols to condense, and annealed the top, and r²SCAN+rVV10 then chose among several forms. Here its cell has 61 O, 30 Si, 18 H and 7 C in all, on 1.45 nm², which makes 0.69 of the added species per nm². This is one patch of 1.5 nm² of one glass, whose sites differ from each other and from other patches'. It has strained small rings, and hollows about 5 Å deep. The clean face is metastable, as a rearranged form of a slab of 101 atoms lies about 1.6 eV lower in r²SCAN+rVV10.", "definition": "A binding energy is the energy that takes one electron out of that atom's core shell, with the other electrons relaxed and the nuclei held, as in the main line of an X-ray photoelectron spectrum (XPS). It counts from the clean face's vacuum level, with the substrate's own lines held where they are on the clean face, as spectra are aligned in practice. A measured spectrum counts from the sample's Fermi level, and so lies several eV lower, so it's the distances between the lines here, the substrate's included, that compare with one. A shift is this line less the other, so that a positive one is a higher binding energy. Its initial-state part is the change in the depth of the shell's Kohn–Sham level without a hole, and its final-state part is the rest, which is negative where the hole is better screened. Satellites, multiplets and vibrations are left out.", "method": "Plane-wave PAW DFT in VASP 6.6.1, in r²SCAN, HSE06 and PBEsol, all on that one structure, with a cutoff of 450 eV, real-space projectors, Gaussian smearing of 0.05 eV, the Γ point, and the Coulomb kernel cut off across the vacuum. The PAW files are O, Si_GW, H and C. Each energy is the difference of two self-consistent total energies, with and without the hole (ΔSCF). The hole is spherical and has no spin, and the rest of the core is frozen. The runs have no spin. The electron leaves the slab. Our own classical correction turns the thin slab, with a hole in every cell, into a thick solid with one hole. It treats the hole as a charge in a layered dielectric (after Komsa and Pasquarello, Phys. Rev. Lett. 110, 095505, 2013), whose permittivity is the slab's own answer to a field in r²SCAN. With a hole the bands' fillings are held, with few or no empty bands, so VASP's warnings of too few bands and of their order are expected. The energy is minimised until a step gains under 3 meV, or for at most 16 steps (twice, if those still gain over 30), in PBEsol from the ground state's orbitals, and then in each other functional from the last one's. That aims at the state which grows out of the ground state, though where the hole pulls an empty level down, electrons can drift into it. Charges are Bader's, from critic2, and count the hole's own. They're only a rough guide to a shift, since a hole makes its atom's basin swell, and the border between two atoms of one element moves easily. So a species' gain of Bader electrons overstates what the hole draws from the slab, most of all where its atom is bonded to the surface. A bond here is a distance within about 0.4 Å of the sum of two covalent radii. For H that is 0.3 Å, so a line's fragment may be named without an H that bridges to the surface.", "scale": "The calculation gives only differences, so each functional is made to match one measured line of each element, which no shift depends on: Si 2p3/2 at 107.1 eV in SiH4 gas (our estimate from the 107.3 eV that Ozaki et al., 2016 give for Si 2p, which we take for the doublet's centre); O 1s at 539.9 eV in H2O gas (as given by Ozaki et al., 2016); C 1s at 290.84 eV in CH4 gas (as given by Wang and Chong, 2025).", "known_errors": "Our lab check was on OH, water and small molecules on oxides, half of them on TiO₂. r²SCAN missed 14 measured shifts between two lines of one element in one sample by 0.30 eV on average, or 11% of their mean size (HSE06 by 0.31 eV and PBEsol by 0.29 eV), and by 1.1 at most, and had the right sign in 14 of the 14 of 0.2 eV or more. It missed 4 distances between lines of unlike elements by 0.34 eV on average, or 0.16% (HSE06 by 0.26 eV and PBEsol by 0.53 eV), and by 0.5 at most. That met our own marks. It had no case like this one, with such a species on this sort of substrate, so these values' errors may be larger. On the molecules by which we chose the PAW files, r²SCAN's shifts differed on average from those of all-electron PySCF, whose whole core relaxes, by 0.18 eV for Si (7%; 6 molecules; 0.11 eV in the final-state part alone), 0.03 eV for O (2%; 8 molecules; 0.05 eV in the final-state part alone) and 0.05 eV for C (1%; 10 molecules; 0.03 eV in the final-state part alone). In tests on a few insulators and semiconductors, a line moved by 0.03 eV on average and 0.16 at most with the holes twice as far apart, at the same coverage (21 holes, in PBEsol); by 0.03 eV on average and 0.10 at most with a thicker slab (9 holes, in PBEsol); by 0.01 eV on average and 0.08 at most with a finer k-mesh (15 holes, in PBEsol); by 0.03 eV on average and 0.13 at most with a cutoff of 600 eV and exact projectors (9 holes, in r²SCAN). Between our thin slabs of one compound, the distance of the substrate's own lines from each other varies by up to about 0.4 eV (0.7 in SrTiO₃). No shift of a surface species from a free molecule was checked against measurements, and such a one also has the error of the face's vacuum level. The lines are for this coverage, and include the field of the species in the other cells. In three PBEsol tests outside metals, a quarter of the coverage moved a line by 0.14 to 0.37 eV, or 14 to 27% of the species' change to the vacuum level. A line also depends on its structure: bonds 0.02 Å shorter moved one molecule's Hf 4f by 0.22 eV.", "substrate": {"about": "Its own lines are of a hole on one atom near the clean slab's middle, which is only 5 Å under its outermost atoms, moved by their initial-state shifts to the mean of that element's atoms there.", "binding_energy_eV": {"Si 2p3/2": {"r²SCAN": 108.86, "HSE06": 108.91, "PBEsol": 108.59}, "O 1s": {"r²SCAN": 538.2, "HSE06": 538.17, "PBEsol": 538.16}}, "standard_deviation_of_those_atoms'_levels_in_r²SCAN_eV": {"Si": 0.18, "O": 0.16}, "electronic_permittivity_in_the_slab's_middle_in_r²SCAN": 2.3, "change_of_the_vacuum_level_from_the_clean_face's_in_r²SCAN_eV": -0.57}, "lines": [{"line": "Si 2p3/2", "atom": "Si1", "which_is": "Si in C7H8OSi, bonded to O and C, and to 2 O of the surface", "atoms_like_it_with_itself": 1, "bond_lengths_ang": {"O": [1.63], "C": [1.84], "surface O": [1.63, 1.66]}, "height_over_the_clean_face's_outermost_heavy_atom_ang": 0.5, "binding_energy_eV": {"r²SCAN": 108.08, "HSE06": 108.14, "PBEsol": 107.91}, "shifts": [{"from": "the substrate's own line", "eV": {"r²SCAN": -0.78, "HSE06": -0.77, "PBEsol": -0.68}, "initial-state_part_in_r²SCAN_eV": -0.6, "final-state_part_in_r²SCAN_eV": -0.18}, {"from": "free SiPh(OMe)3's Si bonded to 3 O and C", "eV": {"r²SCAN": 0.96, "HSE06": 0.97, "PBEsol": 0.89}, "initial-state_part_in_r²SCAN_eV": 1.6, "final-state_part_in_r²SCAN_eV": -0.64}], "in_r²SCAN": {"bader_charge_without_and_with_the_hole_e": [3.1, 2.94], "species'_gain_of_bader_electrons_with_the_hole": 0.35, "correction_for_the_hole's_images_already_included_eV": 2.51}}, {"line": "O 1s", "atom": "O2", "which_is": "O in C7H8OSi, bonded to C and Si", "atoms_like_it_with_itself": 1, "bond_lengths_ang": {"C": [1.44], "Si": [1.63]}, "hydrogen_bonds": ["accepted from O, 1.99 Å from the H"], "height_over_the_clean_face's_outermost_heavy_atom_ang": 0.7, "binding_energy_eV": {"r²SCAN": 538.36, "HSE06": 538.34, "PBEsol": 538.41}, "shifts": [{"from": "the substrate's own line", "eV": {"r²SCAN": 0.15, "HSE06": 0.17, "PBEsol": 0.25}, "initial-state_part_in_r²SCAN_eV": 0.17, "final-state_part_in_r²SCAN_eV": -0.02}, {"from": "free SiPh(OMe)3's O bonded to C and Si", "eV": {"r²SCAN": 0.56, "HSE06": 0.56, "PBEsol": 0.52}, "initial-state_part_in_r²SCAN_eV": 1.33, "final-state_part_in_r²SCAN_eV": -0.77}], "in_r²SCAN": {"bader_charge_without_and_with_the_hole_e": [-1.39, -0.79], "species'_gain_of_bader_electrons_with_the_hole": 0.11, "correction_for_the_hole's_images_already_included_eV": 2.52}}, {"line": "C 1s", "atom": "C3", "which_is": "C in C7H8OSi, bonded to 3 H and O", "atoms_like_it_with_itself": 1, "bond_lengths_ang": {"H": [1.09, 1.09, 1.09], "O": [1.44]}, "height_over_the_clean_face's_outermost_heavy_atom_ang": 1.8, "binding_energy_eV": {"r²SCAN": 292.32, "HSE06": 292.35, "PBEsol": 292.21}, "shifts": [{"from": "free SiPh(OMe)3's C bonded to 3 H and O", "eV": {"r²SCAN": 0.19, "HSE06": 0.19, "PBEsol": 0.13}, "initial-state_part_in_r²SCAN_eV": 0.81, "final-state_part_in_r²SCAN_eV": -0.62}], "in_r²SCAN": {"bader_charge_without_and_with_the_hole_e": [0.52, -0.61], "species'_gain_of_bader_electrons_with_the_hole": 0.09, "correction_for_the_hole's_images_already_included_eV": 2.57}}, {"line": "C 1s", "atom": "C4", "which_is": "C in C7H8OSi, bonded to 2 C and Si", "atoms_like_it_with_itself": 1, "bond_lengths_ang": {"C": [1.4, 1.4], "Si": [1.84]}, "height_over_the_clean_face's_outermost_heavy_atom_ang": 2.0, "binding_energy_eV": {"r²SCAN": 289.94, "HSE06": 290.03, "PBEsol": 290.06}, "shifts": [{"from": "free SiPh(OMe)3's C bonded to 2 C and Si", "eV": {"r²SCAN": 0.33, "HSE06": 0.34, "PBEsol": 0.28}, "initial-state_part_in_r²SCAN_eV": 0.85, "final-state_part_in_r²SCAN_eV": -0.52}], "in_r²SCAN": {"bader_charge_without_and_with_the_hole_e": [-0.68, -1.52], "species'_gain_of_bader_electrons_with_the_hole": 0.1, "correction_for_the_hole's_images_already_included_eV": 2.64}}, {"line": "C 1s", "atom": "C5", "which_is": "C in C7H8OSi, bonded to H and 2 C", "atoms_like_it_with_itself": 5, "bond_lengths_ang": {"H": [1.08], "C": [1.39, 1.4]}, "height_over_the_clean_face's_outermost_heavy_atom_ang": 2.4, "binding_energy_eV": {"r²SCAN": 290.3, "HSE06": 290.38, "PBEsol": 290.34}, "shifts": [{"from": "free SiPh(OMe)3's C bonded to H and 2 C (the mean of 5 such atoms, at 290.14 eV in r²SCAN, which lie from 290.06 to 290.19)", "eV": {"r²SCAN": 0.16, "HSE06": 0.18, "PBEsol": 0.12}, "initial-state_part_in_r²SCAN_eV": 0.72, "final-state_part_in_r²SCAN_eV": -0.56}], "in_r²SCAN": {"bader_charge_without_and_with_the_hole_e": [-0.05, -1.22], "species'_gain_of_bader_electrons_with_the_hole": 0.08, "range_of_the_like_atoms'_initial-state_shifts_from_this_one_eV": [-0.09, 0.1], "correction_for_the_hole's_images_already_included_eV": 2.66}}, {"line": "O 1s", "atom": "O6", "which_is": "surface O bonded to Si, and to Si of the species", "atoms_like_it_with_itself": 2, "bond_lengths_ang": {"Si": [1.62], "species Si": [1.63]}, "height_over_the_clean_face's_outermost_heavy_atom_ang": -0.4, "binding_energy_eV": {"r²SCAN": 538.12, "HSE06": 538.11, "PBEsol": 538.11}, "shifts": [{"from": "the substrate's own line", "eV": {"r²SCAN": -0.08, "HSE06": -0.06, "PBEsol": -0.05}, "initial-state_part_in_r²SCAN_eV": -0.06, "final-state_part_in_r²SCAN_eV": -0.02}], "in_r²SCAN": {"bader_charge_without_and_with_the_hole_e": [-1.61, -0.9], "range_of_the_like_atoms'_initial-state_shifts_from_this_one_eV": [0.0, 0.27], "correction_for_the_hole's_images_already_included_eV": 2.43}}], "agreement_of_the_functionals": {"shifts_whose_sign_they_agree_on": 7, "shifts_whose_sign_they_disagree_on": 0, "other_shifts_within_0.1_eV_of_zero_in_one_or_more": 1, "their_mean_span": "0.07 eV, or 17% of the shifts' mean size"}, "clean_face's_top_atoms'_binding_energies_in_r²SCAN_eV": ["O bonded to H and Si, 0.0 Å deep: 537.80", "O bonded to H and Si, 0.4 Å deep: 538.92", "Si bonded to 4 O, 1.7 Å deep: 108.88", "O bonded to 2 Si, 2.8 Å deep: 538.15"], "structure": {"about": "In Å, with z along the outward normal. The atoms with lines are numbered, and the rest of the species and the slab's nearest atoms follow.", "cell_ang": [[12.048, 0.0, 0.0], [-0.184, 12.041, 0.0], [0.0, 0.0, 26.0]], "atoms": ["Si1 0.00 0.00 0.00", "O2 0.25 -1.59 0.24", "C3 -0.30 -2.32 1.35", "C4 -0.25 0.89 1.59", "C5 -1.45 1.56 1.89", "O6 1.31 0.53 -0.82", "C 0.78 0.90 2.54", "C 0.63 1.55 3.75", "C -0.57 2.21 4.04", "C -1.60 2.21 3.11", "H 1.72 0.40 2.32", "H 1.44 1.56 4.47", "H -0.69 2.73 4.98", "H -2.53 2.73 3.33", "H -2.26 1.58 1.17", "H 0.49 -2.48 2.09", "H -1.13 -1.79 1.81", "H -0.66 -3.28 0.98", "Si 1.37 1.80 -1.82", "O -1.30 0.28 -1.00", "H 1.35 -3.11 -0.43", "O -2.69 2.50 -1.23", "O -0.12 2.42 -1.94", "O 1.88 1.31 -3.29", "O 2.38 2.93 -1.21", "H -2.42 -1.09 -0.67", "O -2.68 -2.01 -0.52", "O -1.09 -3.82 -1.78", "O 1.42 -3.98 -0.85", "Si -1.54 1.62 -1.92", "H -2.80 3.43 -1.45", "Si -2.48 -2.96 -1.79", "Si 0.47 -4.11 -2.15"]}, "run_times": ["the ground state of a slab in VASP, in PBEsol and then r²SCAN and then HSE06, with its answer to a field (116 atoms): 1,103 s on 16 vCPUs (AMD EPYC).", "a core hole of a slab in VASP, in PBEsol and then r²SCAN and then HSE06, 6 runs (116 atoms): 500 to 725 s each on 16 vCPUs (AMD EPYC, Intel Xeon)."]}